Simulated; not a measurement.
{"formula": "MoSe2", "space_group": "P6_3/mmc", "property": "a dopant's or impurity's charge states, levels and formation energy", "of": {"defect": "Er on Mo's site"}, "series": ["Guests on Mo's site in MoSe2 (P6_3/mmc)", "Er on Mo's site in different crystals"], "results": {"r²SCAN+rVV10": {"method": {"name": "r²SCAN+rVV10 supercell at one k-point, searched from several starting structures in PBEsol, corrected for its size, and set against HSE06's band edges, with the energies of the states that are stable or nearly so from a larger supercell of 114 atoms at four k-points, with the 4f electrons of Er held in the core, as many as Er³⁺ has", "program": "VASP 6.6.1 for the supercells and the alignment of the band edges, and our DFT code for the host's permittivities, gap in HSE06 and competing phases, with our own scripts for the search, the relaxations and the size correction", "known_error": "As it's run here, 23 levels of single acceptors were 0.20 eV from measured ones on average, or 48% of their mean depth, and mostly too deep. It gave no value for 1 more, which may be the harder ones. The tests of the method as it's run here weren't blind: the calculation, and our rules for which values count, were refined after results on those cases had been seen, though nothing was fitted to them. With earlier builds and no larger supercell, a blind test missed our pass mark on 15 acceptors, whose depths were 0.20 eV from measured ones on average (75% of the mean depth), and mostly too large. Any level at which the 4f shell of Er gains or loses an electron is missing, and so is any charge that needs one. Formation energies were checked only for 8 interstitial 3d metals in Si, and were 0.43 eV (16%) from measured ones on average, and mostly too low.", "formation_energies": "They are VASP's, all raised by 0.06 eV, which is our DFT code's difference from it on single points at a charge of −2, each with its own elements. That is because VASP's PAW files here are lighter."}, "values": {"host_band_gap_in_HSE06_eV": 1.39, "stable_charges": [0, -1, -2, -3], "transition_levels": [{"charges": "0/-1", "above_valence_band_eV": 0.33, "below_conduction_band_eV": 1.06}, {"charges": "-1/-2", "above_valence_band_eV": 0.67, "below_conduction_band_eV": 0.73}, {"charges": "-2/-3", "above_valence_band_eV": 1.11, "below_conduction_band_eV": 0.29}], "formation_energy_with_fermi_level_at_valence_band_top_eV": {"+1": 0.22, "0": 0.08, "-1": 0.41, "-2": 1.08, "-3": 2.19}, "formation_energy_with_fermi_level_in_mid_gap_eV": -0.31, "growth_for_these_energies": {"chemical_potentials_from_elements_at_0_K_eV": {"Er": 0.0, "Mo": 0.0}}, "unpaired_electrons_outside_4f_shells": {"0": null, "-1": null, "-2": 1, "-3": 0}, "capture_of_a_carrier": {"check_of_the_relaxation_energy": {"method": "r²SCAN+rVV10 in VASP, on its own structures, corrected for each cell's size", "in_the_first_supercell_at_one_k_point_eV": 0.02, "in_114_atoms_with_four_k_points_eV": 0.04}, "charge_before": 0, "captures": "electron", "zero_phonon_line_eV": 1.06, "relaxation_energy_eV": 0.02, "mean_phonon_energy_meV": null, "huang_rhys_factor": null, "classical_barrier_to_nonradiative_capture_eV": null, "emission_peak_if_radiative_eV": 1.04, "emission_width_at_300_K_eV": 0.08}}, "bader_charges": {"method": "Bader's partition of r²SCAN+rVV10's density in our DFT code, on VASP's structures and spins, in units of e. They are usually much smaller than formal charges.", "by_the_cell's_charge": {"0": {"guest": 1.63, "atom_that_it_replaces": 1.07, "nearest_neighbours": [{"element": "Se", "count": 6, "mean_charge": -0.66, "in_the_perfect_crystal": -0.53}]}, "−1": {"guest": 1.61, "atom_that_it_replaces": 1.07, "nearest_neighbours": [{"element": "Se", "count": 6, "mean_charge": -0.69, "in_the_perfect_crystal": -0.53}]}, "−2": {"guest": 1.58, "atom_that_it_replaces": 1.07, "nearest_neighbours": [{"element": "Se", "count": 6, "mean_charge": -0.72, "in_the_perfect_crystal": -0.53}]}, "−3": {"guest": 1.56, "atom_that_it_replaces": 1.07, "nearest_neighbours": [{"element": "Se", "count": 6, "mean_charge": -0.75, "in_the_perfect_crystal": -0.53}]}}}, "second_code": {"method": "Our DFT code repeated the stable states in r²SCAN+rVV10 as single points on VASP's structures and spins, with its own PAW files and its own energies of the elements. It then searched each for a lower electronic state, with the spin free and the atoms held. The structures, the band edges, any change in a larger supercell and any hydrogen-like estimate are taken from the first calculation, so those aren't checked.", "levels_above_valence_band": {"(0/−1)": {"VASP_eV": 0.33, "dft_eV": 0.34, "difference_as_percent_of_the_gap": 0.6}, "(−1/−2)": {"VASP_eV": 0.67, "dft_eV": 0.67, "difference_as_percent_of_the_gap": 0.5}, "(−2/−3)": {"VASP_eV": 1.11, "dft_eV": 1.11, "difference_as_percent_of_the_gap": 0.1}}, "formation_energy_from_the_elements_in_mid_gap": {"VASP_eV": -0.37, "dft_eV": -0.31, "difference_as_percent": 15.9}, "search_by_charge": {"0": "It found no state more than 0.05 eV lower.", "−1": "It found no state more than 0.05 eV lower.", "−2": "It found no state more than 0.05 eV lower.", "−3": "It found no state more than 0.05 eV lower."}}, "g0w0": {"method": "Our DFT code ran G₀W₀ from r²SCAN, without spin–orbit coupling, on the host's own cell, with a k-mesh of 5×5×2, and on the defect's closed shells, with the supercell's 54 sites and one k-point. A closed shell's quasiparticle gives the level with the atoms held, and our own code corrects that for the cell's size, taking its charge as a point. It also adds the change that treating the layers as dielectric slabs makes to r²SCAN+rVV10's level in that cell. VASP's energy of the relaxation that follows is added where an electron leaves, and subtracted where one arrives. A level that takes several electrons at once is the mean of its steps. These levels weren't converged in the cell's size or checked against measurements, and a d or f level can depend strongly on the functional from which G₀W₀ starts.", "host's_gap_eV": 1.3, "levels": {"(−2/−3)": {"r²SCAN+rVV10's_level_as_percent_of_HSE06's_gap": 79, "G₀W₀'s_level_above_its_valence_band_eV": 1.15, "as_percent_of_its_gap": 88, "steps": [{"from_charge": -3, "to_charge": -2, "G₀W₀'s_level_with_the_atoms_held_eV": 1.13, "r²SCAN+rVV10's_relaxation_energy_eV": 0.02}]}}}}, "HSE06": {"method": {"name": "HSE06 supercell at one k-point, with the atoms relaxed from where r²SCAN+rVV10 left them after a search in PBEsol, and corrected for its size, with r²SCAN+rVV10's changes of energy in a larger supercell of 114 atoms at four k-points, with the 4f electrons of Er held in the core, as many as Er³⁺ has", "program": "Our DFT code, after the semilocal runs in VASP 6.6.1, with our own scripts for the search, the relaxations and the size correction", "known_error": "As it's run here, 22 levels of single acceptors were 0.12 eV from measured ones on average, or 29% of their mean depth. It gave no value for 2 more, which may be the harder ones. The tests of the method as it's run here weren't blind: the calculation, and our rules for which values count, were refined after results on those cases had been seen, though nothing was fitted to them. Any level at which the 4f shell of Er gains or loses an electron is missing, and so is any charge that needs one."}, "values": {"host_band_gap_eV": 1.41, "stable_charges": [0, -1, -2, -3], "transition_levels": [{"charges": "0/-1", "above_valence_band_eV": 0.26, "below_conduction_band_eV": 1.16}, {"charges": "-1/-2", "above_valence_band_eV": 0.59, "below_conduction_band_eV": 0.82}, {"charges": "-2/-3", "above_valence_band_eV": 1.03, "below_conduction_band_eV": 0.38}], "capture_of_a_carrier": {"check_of_the_relaxation_energy": {"method": "r²SCAN+rVV10 in VASP, on its own structures, corrected for each cell's size", "in_the_first_supercell_at_one_k_point_eV": 0.02, "in_114_atoms_with_four_k_points_eV": 0.04}, "charge_before": 0, "captures": "electron", "zero_phonon_line_eV": 1.16, "relaxation_energy_eV": 0.03, "mean_phonon_energy_meV": null, "huang_rhys_factor": null, "classical_barrier_to_nonradiative_capture_eV": null, "emission_peak_if_radiative_eV": 1.13, "emission_width_at_300_K_eV": 0.09}}}, "DD-RSH-CAM": {"method": {"name": "DD-RSH-CAM supercell at one k-point, with the atoms relaxed from where r²SCAN+rVV10 left them after a search in PBEsol, and corrected for its size, with r²SCAN+rVV10's changes of energy in a larger supercell of 114 atoms at four k-points, with the 4f electrons of Er held in the core, as many as Er³⁺ has", "program": "Our DFT code, after the semilocal runs in VASP 6.6.1, with our own scripts for the search, the relaxations and the size correction", "known_error": "As it's run here, 20 levels of single acceptors were 0.53 eV from measured ones on average, or 122% of their mean depth, and mostly too deep. We count that as a miss. It gave no value for 4 more, which may be the harder ones. The tests of the method as it's run here weren't blind: the calculation, and our rules for which values count, were refined after results on those cases had been seen, though nothing was fitted to them. Any level at which the 4f shell of Er gains or loses an electron is missing, and so is any charge that needs one."}, "values": {"host_band_gap_eV": 1.38, "stable_charges": [0, -1, -2, -3], "transition_levels": [{"charges": "0/-1", "above_valence_band_eV": 0.27, "below_conduction_band_eV": 1.11}, {"charges": "-1/-2", "above_valence_band_eV": 0.61, "below_conduction_band_eV": 0.78}, {"charges": "-2/-3", "above_valence_band_eV": 1.04, "below_conduction_band_eV": 0.35}], "capture_of_a_carrier": {"check_of_the_relaxation_energy": {"method": "r²SCAN+rVV10 in VASP, on its own structures, corrected for each cell's size", "in_the_first_supercell_at_one_k_point_eV": 0.02, "in_114_atoms_with_four_k_points_eV": 0.04}, "charge_before": 0, "captures": "electron", "zero_phonon_line_eV": 1.11, "relaxation_energy_eV": 0.03, "mean_phonon_energy_meV": null, "huang_rhys_factor": null, "classical_barrier_to_nonradiative_capture_eV": null, "emission_peak_if_radiative_eV": 1.08, "emission_width_at_300_K_eV": 0.09}}}}, "agreement": "The functionals r²SCAN+rVV10, HSE06 and DD-RSH-CAM agree that this defect can turn negative (an acceptor level), and that it is stable at a charge of 0, −1, −2 and −3. A level counts here however deep it is, and needn't dope the crystal. Of the levels that can be compared, (−2/−3) differs most: r²SCAN+rVV10, HSE06 and DD-RSH-CAM put it 80%, 73% and 75% of the way up their gaps, and differ by 7% of the gap. These results aren't independent: the hybrids start from r²SCAN+rVV10's structures and spins, or from each other's, and try no other charge, and r²SCAN+rVV10 takes HSE06's band edges.", "formation_energy_from_the_elements_in_mid_gap": {"about": "The guest comes from its element at 0 K, and any atom that it replaces returns to its own, so no compound limits their chemical potentials. The Fermi level is in the middle of HSE06's gap, and each method has its own lowest charge there. The elements have r²SCAN's structures and magnetic orders in each method, but for weak moments and moves worth under 0.05 eV, and any change that r²SCAN found in a larger supercell is added in each. Unless it's noted otherwise, the r²SCAN and rev-vdW-DF2 values are VASP's, shifted by our DFT code's difference from it on single points in r²SCAN. The HSE06 value comes from the same code and supercells as its levels, with no dispersion forces. The rev-vdW-DF2 value comes from single points in VASP on r²SCAN's structures and spins, at each charge within 0.5 eV of the lowest in r²SCAN. HSE06's and rev-vdW-DF2's formation energies haven't been checked against measurements. HSE06's value rests on elemental Mo, and a hybrid is poorly suited to a metal with partly filled d bands. The 4f electrons of Er are held in the core, in the metal too, which may move all these values alike by some tenths of an eV.", "r²SCAN+rVV10": {"program": "VASP, shifted towards our DFT code", "charge": -2, "energy_eV": -0.31}, "HSE06": {"program": "our DFT code", "charge": -2, "energy_eV": -0.22, "by_charge_with_fermi_level_at_valence_band_top_eV": {"0": 0.34, "−1": 0.6, "−2": 1.19, "−3": 2.22}}, "rev-vdW-DF2": {"program": "VASP, shifted towards our DFT code", "charge": -2, "energy_eV": -0.11}, "agreement": {"on_the_sign": "they agree", "spread_eV": 0.2, "spread_as_percent_of_the_mean_size": 94}}, "explaining_quantities": {"about": "These are for the first supercell, and the charges that came out stable, except those whose energy is only an estimate. Each functional relaxes from the last one's structure, and stops once it's predicted to gain under 8 meV more (16 in r²SCAN, after its first step), so distances may be a few hundredths of an Å off its own minimum, or still the last one's. One k-point can split bonds that should be equal, by as much as 6% for a soft centre in a narrow gap, and so a splitting of that size doesn't show a real distortion. A guest's move off its site may be false too. Orbitals are Kohn–Sham ones at the supercell's one k-point, which misses the band edges, and count from that functional's own valence-band top with no correction for the cell's charge, so they aren't transition levels. The nearest atoms needn't all be bonded.", "host_band_edges_on_r²SCAN+rVV10's_structure_with_the_mean_potentials_aligned": {"r²SCAN+rVV10": {"valence_band_top_eV": 0.0, "conduction_band_bottom_eV": 0.98}, "HSE06": {"valence_band_top_eV": -0.24, "conduction_band_bottom_eV": 1.15}}, "host_static_permittivity_in_r²SCAN_principal_values": [6.8, 16.4, 16.4], "r²SCAN+rVV10": {"moments_and_shares": "within VASP's atomic spheres", "nearest_atoms_of_the_replaced_atom_Å": {"Se": [2.52, 2.52, 2.53, 2.53, 2.53, 2.53]}, "by_charge": {"0": {"is_settled": false, "no_atom_moved_in_this_functional": true, "nearest_atoms_Å": {"Se": [2.69, 2.69, 2.7, 2.7, 2.7, 2.7]}, "guest_off_its_site_Å": 0.0, "largest_move_of_a_host_atom_Å": 0.18, "the_cell's_moment_μB": 3, "moment_on_the_guest_μB": 0.17, "highest_filled_orbital": {"eV": -0.21, "percent_on_the_guest": 4}, "lowest_empty_orbital": {"eV": 0.0, "percent_on_the_guest": 6}}, "-1": {"is_settled": false, "no_atom_moved_in_this_functional": true, "nearest_atoms_Å": {"Se": [2.68, 2.68, 2.7, 2.7, 2.71, 2.71]}, "guest_off_its_site_Å": 0.01, "largest_move_of_a_host_atom_Å": 0.19, "the_cell's_moment_μB": 2, "moment_on_the_guest_μB": 0.13, "highest_filled_orbital": {"eV": 0.08, "percent_on_the_guest": 6}, "lowest_empty_orbital": {"eV": 0.41, "percent_on_the_guest": 8}}, "-2": {"no_atom_moved_in_this_functional": true, "nearest_atoms_Å": {"Se": [2.68, 2.68, 2.69, 2.69, 2.7, 2.7]}, "guest_off_its_site_Å": 0.02, "largest_move_of_a_host_atom_Å": 0.18, "the_cell's_moment_μB": 1, "moment_on_the_guest_μB": 0.07, "highest_filled_orbital": {"eV": 0.43, "percent_on_the_guest": 9}, "lowest_empty_orbital": {"eV": 0.66, "percent_on_the_guest": 9}}, "-3": {"no_atom_moved_in_this_functional": true, "nearest_atoms_Å": {"Se": [2.68, 2.68, 2.69, 2.69, 2.7, 2.7]}, "guest_off_its_site_Å": 0.01, "largest_move_of_a_host_atom_Å": 0.17, "the_cell's_moment_μB": 0, "highest_filled_orbital": {"eV": 0.73, "percent_on_the_guest": 8}, "lowest_empty_orbital": {"eV": 1.17, "percent_on_the_guest": 0}}}}, "HSE06": {"moments_and_shares": "Hirshfeld's and Voronoi's, in our DFT code", "nearest_atoms_of_the_replaced_atom_Å": {"Se": [2.51, 2.51, 2.51, 2.51, 2.52, 2.52]}, "by_charge": {"0": {"nearest_atoms_Å": {"Se": [2.69, 2.69, 2.7, 2.7, 2.7, 2.71]}, "guest_off_its_site_Å": 0.01, "largest_move_of_a_host_atom_Å": 0.2, "the_cell's_moment_μB": 3, "moment_on_the_guest_μB": 0.2, "highest_filled_orbital": {"eV": -0.28, "percent_on_the_guest": 2}, "lowest_empty_orbital": {"eV": 0.36, "percent_on_the_guest": 5}}, "-1": {"nearest_atoms_Å": {"Se": [2.68, 2.68, 2.7, 2.7, 2.71, 2.71]}, "guest_off_its_site_Å": 0.01, "largest_move_of_a_host_atom_Å": 0.2, "the_cell's_moment_μB": 2, "moment_on_the_guest_μB": 0.14, "highest_filled_orbital": {"eV": 0.06, "percent_on_the_guest": 5}, "lowest_empty_orbital": {"eV": 0.86, "percent_on_the_guest": 7}}, "-2": {"nearest_atoms_Å": {"Se": [2.68, 2.68, 2.69, 2.69, 2.7, 2.7], "Mo": [3.34]}, "guest_off_its_site_Å": 0.03, "largest_move_of_a_host_atom_Å": 0.2, "the_cell's_moment_μB": 1, "moment_on_the_guest_μB": 0.07, "highest_filled_orbital": {"eV": 0.49, "percent_on_the_guest": 7}, "lowest_empty_orbital": {"eV": 1.18, "percent_on_the_guest": 7}}, "-3": {"nearest_atoms_Å": {"Se": [2.68, 2.68, 2.69, 2.69, 2.69, 2.7]}, "guest_off_its_site_Å": 0.01, "largest_move_of_a_host_atom_Å": 0.18, "the_cell's_moment_μB": 0, "highest_filled_orbital": {"eV": 0.82, "percent_on_the_guest": 7}, "lowest_empty_orbital": {"eV": 1.51, "percent_on_the_guest": 0}}}}, "DD-RSH-CAM": {"moments_and_shares": "Hirshfeld's and Voronoi's, in our DFT code", "nearest_atoms_of_the_replaced_atom_Å": {"Se": [2.51, 2.51, 2.52, 2.52, 2.52, 2.52]}, "by_charge": {"0": {"nearest_atoms_Å": {"Se": [2.69, 2.69, 2.71, 2.71, 2.71, 2.71]}, "guest_off_its_site_Å": 0.01, "largest_move_of_a_host_atom_Å": 0.21, "the_cell's_moment_μB": 3, "moment_on_the_guest_μB": 0.19, "highest_filled_orbital": {"eV": -0.27, "percent_on_the_guest": 2}, "lowest_empty_orbital": {"eV": 0.38, "percent_on_the_guest": 5}}, "-1": {"nearest_atoms_Å": {"Se": [2.69, 2.69, 2.71, 2.71, 2.72, 2.72]}, "guest_off_its_site_Å": 0.02, "largest_move_of_a_host_atom_Å": 0.21, "the_cell's_moment_μB": 2, "moment_on_the_guest_μB": 0.14, "highest_filled_orbital": {"eV": 0.07, "percent_on_the_guest": 5}, "lowest_empty_orbital": {"eV": 0.85, "percent_on_the_guest": 7}}, "-2": {"nearest_atoms_Å": {"Se": [2.69, 2.69, 2.7, 2.7, 2.71, 2.71], "Mo": [3.34, 3.36]}, "guest_off_its_site_Å": 0.03, "largest_move_of_a_host_atom_Å": 0.21, "the_cell's_moment_μB": 1, "moment_on_the_guest_μB": 0.07, "highest_filled_orbital": {"eV": 0.48, "percent_on_the_guest": 7}, "lowest_empty_orbital": {"eV": 1.14, "percent_on_the_guest": 7}}, "-3": {"nearest_atoms_Å": {"Se": [2.69, 2.69, 2.7, 2.7, 2.7, 2.7], "Mo": [3.35, 3.35, 3.35]}, "guest_off_its_site_Å": 0.01, "largest_move_of_a_host_atom_Å": 0.19, "the_cell's_moment_μB": 0, "highest_filled_orbital": {"eV": 0.78, "percent_on_the_guest": 7}, "lowest_empty_orbital": {"eV": 1.51, "percent_on_the_guest": 0}}}}}, "structure": {"host": {"relaxed_in": "r²SCAN+rVV10", "relaxed_by": "our DFT code", "cell": {"a": 3.305, "c": 13.093}, "sites": [["Mo", "2c", "1/3", "2/3", 0.25], ["Se", "4f", "1/3", "2/3", 0.6234]], "starting_structure": "a calculated one from the Materials Project"}, "defect_in_r²SCAN+rVV10": {"supercell_vectors_Å": [[9.916, 0.0, 0.0], [4.958, 8.588, 0.0], [0.0, 0.0, 13.093]], "the_16_nearest_atoms_from_the_guest_by_charge_Å": {"0, not settled": [["Se", -1.78, -1.03, 1.73], ["Se", -1.78, -1.03, -1.73], ["Se", 1.8, -1.04, 1.73], ["Se", 1.79, -1.04, -1.73], ["Se", 0.0, 2.08, 1.73], ["Se", 0.0, 2.08, -1.73], ["Mo", 3.37, -0.05, 0.0], ["Mo", 1.64, 2.95, 0.0], ["Mo", -3.38, -0.04, 0.0], ["Mo", -1.72, -2.9, 0.0], ["Mo", 1.73, -2.91, 0.0], ["Mo", -1.66, 2.95, 0.0], ["Se", 0.0, -3.8, 1.64], ["Se", 0.0, -3.8, -1.64], ["Se", 3.29, 1.9, 1.63], ["Se", 3.29, 1.9, -1.63]], "-1, not settled": [["Se", -1.78, -1.02, 1.73], ["Se", -1.78, -1.02, -1.73], ["Se", 1.8, -1.04, -1.73], ["Se", 1.8, -1.04, 1.73], ["Se", -0.01, 2.08, 1.73], ["Se", -0.01, 2.09, -1.72], ["Mo", -1.71, -2.9, 0.0], ["Mo", -3.37, -0.03, 0.0], ["Mo", 3.38, -0.07, 0.0], ["Mo", 1.63, 2.97, 0.0], ["Mo", 1.71, -2.93, 0.0], ["Mo", -1.68, 2.95, 0.0], ["Se", 3.27, 1.89, -1.62], ["Se", 3.27, 1.89, 1.62], ["Se", 0.0, -3.81, -1.64], ["Se", 0.0, -3.81, 1.64]], "-2": [["Se", -1.78, -1.02, 1.73], ["Se", -1.78, -1.01, -1.74], ["Se", 1.8, -1.01, -1.73], ["Se", 1.8, -1.02, 1.72], ["Se", 0.01, 2.08, 1.72], ["Se", 0.01, 2.08, -1.72], ["Mo", -1.7, -2.89, -0.01], ["Mo", -3.36, -0.01, 0.0], ["Mo", 1.73, -2.88, -0.01], ["Mo", 3.36, -0.01, 0.0], ["Mo", 1.66, 2.93, 0.0], ["Mo", -1.64, 2.95, 0.0], ["Se", 0.02, -3.78, 1.63], ["Se", 0.02, -3.78, -1.64], ["Se", -3.27, 1.92, 1.63], ["Se", -3.27, 1.92, -1.64]], "-3": [["Se", -1.76, -1.01, 1.74], ["Se", -1.77, -1.01, -1.74], ["Se", 1.79, -1.01, -1.74], ["Se", 1.79, -1.01, 1.74], ["Se", 0.02, 2.06, 1.74], ["Se", 0.02, 2.07, -1.74], ["Mo", 1.72, -2.88, 0.0], ["Mo", -1.7, -2.89, 0.0], ["Mo", -1.64, 2.93, 0.0], ["Mo", -3.36, -0.02, 0.0], ["Mo", 3.37, -0.03, 0.0], ["Mo", 1.66, 2.94, 0.0], ["Se", 0.02, -3.79, -1.63], ["Se", 0.02, -3.79, 1.64], ["Se", -3.28, 1.92, 1.63], ["Se", -3.28, 1.92, -1.64]]}}}, "notes": {"on all the methods": ["Charges from +1 to −3 were calculated, in a supercell of 54 atoms whose images lie 9.9 Å apart. There, at one mean-value k-point, away from Γ, VASP relaxed 50 defect structures with PBEsol, and then, with r²SCAN+rVV10, the best at each charge that the defect held. A relaxation stops, often at its first step in the second functional, once it is predicted to gain under 4 meV more in the first or 8 meV in the second (16 after its first step), and that gain is counted. One that runs out of steps may have up to 50 meV left. The size correction (after Kumagai and Oba) uses a static permittivity of 6.8 to 16.4 by axis. That correction takes the crystal as uniform, and served for the search's comparisons of sites, structures and spins in PBEsol and r²SCAN+rVV10, and for relaxation energies. For the formation energies and levels it was then replaced, in each functional and supercell, by a like correction for a Gaussian charge in a stack of dielectric slabs, one for each layer, with 0.6 Å of vacuum between them and the same overall permittivities. That includes a dipole across the nearest gap between layers, whose size was matched to the far atoms' potentials. None of the tests against measurements used the slabs. Of the structures in PBEsol, 28 began from random distortions, at charges of +1, 0, −1, −2 and −3. Where PBEsol left other forms near the best there, the lowest few were relaxed in r²SCAN+rVV10 too. That stage found no clearly lower state that is counted.", "This Er has its usual valence at a charge of −1, so at −3 the last electrons may be trapped on the host's atoms beside it.", "Only the nearest neighbours are listed, so longer bonds may be left out.", "Every value leaves out spin–orbit coupling, which in r²SCAN+rVV10 hardly changes the host's gap.", "The host was relaxed with its symmetry kept. On a coarser k-mesh that both codes took, VASP's gap with the supercell's PAW files differs from our DFT code's in HSE06 by −0.001 eV (−0.1%), and in DD-RSH-CAM by +0.014 eV (+1.0%).", "DD-RSH-CAM's share of exact exchange comes from the electronic permittivity in r²SCAN, and wasn't made self-consistent. Fitted to the screening in the random-phase approximation on r²SCAN's bands, its inverse range is 1.35 Å⁻¹.", "The search can still miss a lower structure. In 91 settled defects of a random sample, twelve further random starting structures at each charge that they held lowered the least energy at some Fermi level by over 0.1 eV in 11, in r²SCAN's first supercell. The median of those falls was 0.4 eV (17% of the gap), and the largest 1.9 eV. Counting unstable charges too, 27 of 424 states fell by over 0.1 eV. This record's values include no such further random structures.", "To scale any error here, 0.1 eV is 7.2% of this crystal's gap in HSE06. The tests and other runs of ours that the methods' notes cite mostly used earlier builds of the programs."], "on r²SCAN+rVV10": ["Aligned by the mean electrostatic potential, HSE06's valence-band top lies 0.24 eV below r²SCAN+rVV10's, and its conduction-band bottom 0.18 eV above r²SCAN+rVV10's, whose gap is 0.98 eV with the supercell's settings. Unless it is said below, a deep level stays put while those edges move, so its depth changes by that edge's shift.", "With r²SCAN+rVV10, VASP also relaxed the states that are stable or nearly so in a larger supercell, of 114 atoms whose images lie 14.4 Å apart, and corrected them likewise. That changed their energies by −0.22 eV at +1, −0.21 eV at 0, −0.20 eV at −1, −0.25 eV at −2 and −0.25 eV at −3. In that cell they and the perfect crystal were last relaxed with four k-points in place of one, which by itself changed their energies by up to 0.02 eV. But at +1 the run with four can't be used, as it didn't finish, moved the far atoms too or brought one of the defect's levels into a band. So the energy there is less sure, and takes that change from the nearest charge that has its own. The results include those changes, while the structures and the relaxation that follows a capture are the first cell's. Any other charge takes the change of the nearest one that was repeated. Counting from the valence-band top, the first cell alone gave (0/−1) at 0.32 eV; (−1/−2) at 0.72 eV; (−2/−3) at 1.11 eV. A still larger cell might move the formation energy by up to as much again, either way.", "No positive state was found to be stable in the gap (though the crossing (+1/0) lies only 0.14 eV inside the valence band).", "At a charge of −1, with two unpaired electrons and 69% of the atoms' spin on four Mo, it has 6 Se at 2.68 to 2.71 Å, where Mo had 6 Se at 2.53 Å. At a charge of 0, with three unpaired electrons and 89% of the atoms' spin on six Mo and one Er, it has 6 Se at 2.70 Å, where Mo had 6 Se at 2.53 Å. At a charge of −2, with one unpaired electron and 79% of the atoms' spin on five Mo and one Er, it has 6 Se at 2.69 Å, where Mo had 6 Se at 2.53 Å. At a charge of −3, it has 6 Se at 2.69 Å, where Mo had 6 Se at 2.53 Å.", "At a charge of 0 the defect can capture an electron from the conduction-band bottom, which frees 1.06 eV. The atoms then move, by 0.6 amu^½ Å in mass-weighted distance, and give 0.02 eV to phonons, so the emission peaks at 1.04 eV. They relax too little within the cell for the phonons' energy to be told from noise, but by a classical estimate the band is 0.08 eV wide at half its height at 300 K. As it came, that energy is 28 meV, for a Huang–Rhys factor of 0.8, which is only for information. The two states' parabolas cross 12.1 eV up, which is the classical barrier to capture without light. Any error in HSE06's gap passes into these energies. This isn't the light of a transition within Er's own d or f shells, which wasn't calculated. With so little relaxation the barrier can't be told from noise either. In our tests of an earlier version of this method in GaN, emission peaks were 0.15 to 0.9 eV too low, or 4 to 26% of its gap.", "Each layer's mean position in its plane was held, since in a supercell one defect can make whole layers slide, as it couldn't in a large crystal. The spin isn't settled, since in the first supercell, with one unpaired electron the charge of 0 lies only about 0.03 eV higher than with three; and with no unpaired electrons the charge of −1 lies only about 0.07 eV higher than with two. The 4f electrons of Er are held in the core, so any band edge, level or trapping that they would bring is left out. That near the conduction-band bottom, and at so high a charge, (−2/−3) may not lie in the gap at all, given the error of the correction for the cell's size.", "The formation energies count from the elements at 0 K, and not from a real growth, since a compound that limits that is held out so that predictions can be checked on it. So they don't tell how readily the defect forms, and may be below zero."], "on HSE06": ["Our DFT code then relaxed the perfect cell and eight of the defect's structures in HSE06, on the same lattice but without dispersion forces. The perfect cell's atoms moved by up to 0.02 Å, which gained 0.16 eV, and the defect's structures were given the same moves beforehand. The valence-band top and the gap of 1.41 eV are HSE06's by our DFT code for the crystal's own cell, whose atoms were relaxed likewise, but on a k-mesh and with its symmetry kept. That widened the gap by 0.02 eV.", "At each structure's end our DFT code searched for a lower electronic state, with the net spin free. The atoms were held in that search, so it can miss a state that is lower only once they have moved. At a charge of +1 it found a state 0.04 eV lower, with a net moment of 0.0 μB, which isn't counted, since the host's atoms take moments in it.", "With r²SCAN+rVV10, VASP also relaxed the states that are stable or nearly so in a larger supercell, of 114 atoms whose images lie 14.4 Å apart, and corrected them likewise. That changed their energies by −0.22 eV at +1, −0.21 eV at 0, −0.20 eV at −1, −0.25 eV at −2 and −0.25 eV at −3. In that cell they and the perfect crystal were last relaxed with four k-points in place of one, which by itself changed their energies by up to 0.02 eV. But at +1 the run with four can't be used, as it didn't finish, moved the far atoms too or brought one of the defect's levels into a band. So the energy there is less sure, and takes that change from the nearest charge that has its own. HSE06 wasn't run in that cell, and its energies at those charges are given the same changes. Any other charge takes the change of the nearest one that was repeated.", "As the Fermi level rises through the gap, the defect's charge goes from 0 to −1, then −2, then −3. (0/−1) lies 0.26 eV above the valence-band top and 1.16 eV below the conduction-band bottom. (−1/−2) lies 0.59 eV above the valence-band top and 0.82 eV below the conduction-band bottom. (−2/−3) lies 1.03 eV above the valence-band top and 0.38 eV below the conduction-band bottom. No positive state was found to be stable in the gap (though the crossing (+1/0) lies only 0.28 eV inside the valence band).", "Counting from the valence-band top, the study from r²SCAN+rVV10's energies, in HSE06's gap of 1.39 eV on r²SCAN's structure, has (0/−1) at 0.33 eV; (−1/−2) at 0.67 eV; (−2/−3) at 1.11 eV.", "At a charge of −1, with two unpaired electrons and 68% of the atoms' spin on four Mo, it has 6 Se at 2.70 Å, where Mo had 6 Se at 2.51 Å. At a charge of 0, with three unpaired electrons and 84% of the atoms' spin on six Mo and one Er, it has 6 Se at 2.70 Å, where Mo had 6 Se at 2.51 Å. At a charge of −2, with one unpaired electron and 68% of the atoms' spin on three Mo, it has 6 Se at 2.69 Å, where Mo had 6 Se at 2.51 Å. At a charge of −3, it has 6 Se at 2.69 Å, where Mo had 6 Se at 2.51 Å.", "The defect's own relaxation in HSE06 gained 0.06 eV at +1, 0.01 eV at 0, 0.01 eV at −1, 0.03 eV at −2 and 0.01 eV at −3.", "At a charge of 0 the defect can capture an electron from the conduction-band bottom, which frees 1.16 eV. The atoms then move, by 0.7 amu^½ Å in mass-weighted distance, and give 0.03 eV to phonons, so the emission peaks at 1.13 eV. They relax too little within the cell for the phonons' energy to be told from noise, but by a classical estimate the band is 0.09 eV wide at half its height at 300 K. As it came, that energy is 28 meV, for a Huang–Rhys factor of 1.1, which is only for information. The two states' parabolas cross 10.3 eV up, which is the classical barrier to capture without light. Any error in HSE06's gap passes into these energies. This isn't the light of a transition within Er's own d or f shells, which wasn't calculated. With so little relaxation the barrier can't be told from noise either. This hybrid's light, as it's calculated here, wasn't checked against measurement.", "Each layer's mean position in its plane was held, since in a supercell one defect can make whole layers slide, as it couldn't in a large crystal. The 4f electrons of Er are held in the core, so any band edge, level or trapping that they would bring is left out."], "on DD-RSH-CAM": ["Our DFT code then relaxed the perfect cell and eight of the defect's structures in DD-RSH-CAM, on the same lattice but without dispersion forces. The perfect cell's atoms moved by up to 0.02 Å, which gained 0.14 eV, and the defect's structures were given the same moves beforehand. The valence-band top and the gap of 1.38 eV are DD-RSH-CAM's by our DFT code for the crystal's own cell, whose atoms were relaxed likewise, but on a k-mesh and with its symmetry kept. That widened the gap by 0.02 eV. DD-RSH-CAM's share of exact exchange falls from 100% at short range to 8% at long range, which is the inverse of the crystal's electronic permittivity, and is half way between at 0.4 Å. Where a band edge is made of d levels whose shell isn't full, DD-RSH-CAM's gap can be far too wide: by 1 to 3 eV in the monoxides from MnO to NiO (Liu et al., 2020, J. Phys.: Condens. Matter 32, 015502). In our tests it is 0.7 eV too wide in TiO₂, whose shell is empty, and in LiCoO₂, whose cobalt has no moment, it is 6.5 eV where HSE06 gives 4.2.", "At each structure's end our DFT code searched for a lower electronic state, with the net spin free. The atoms were held in that search, so it can miss a state that is lower only once they have moved. At a charge of +1 it found a state 0.04 eV lower, with a net moment of 0.0 μB, which isn't counted, since the host's atoms take moments in it.", "With r²SCAN+rVV10, VASP also relaxed the states that are stable or nearly so in a larger supercell, of 114 atoms whose images lie 14.4 Å apart, and corrected them likewise. That changed their energies by −0.22 eV at +1, −0.21 eV at 0, −0.20 eV at −1, −0.25 eV at −2 and −0.25 eV at −3. In that cell they and the perfect crystal were last relaxed with four k-points in place of one, which by itself changed their energies by up to 0.02 eV. But at +1 the run with four can't be used, as it didn't finish, moved the far atoms too or brought one of the defect's levels into a band. So the energy there is less sure, and takes that change from the nearest charge that has its own. DD-RSH-CAM wasn't run in that cell, and its energies at those charges are given the same changes. Any other charge takes the change of the nearest one that was repeated.", "As the Fermi level rises through the gap, the defect's charge goes from 0 to −1, then −2, then −3. (0/−1) lies 0.27 eV above the valence-band top and 1.11 eV below the conduction-band bottom. (−1/−2) lies 0.61 eV above the valence-band top and 0.78 eV below the conduction-band bottom. (−2/−3) lies 1.04 eV above the valence-band top and 0.35 eV below the conduction-band bottom. No positive state was found to be stable in the gap (though the crossing (+1/0) lies only 0.25 eV inside the valence band).", "Counting from the valence-band top, the study from r²SCAN+rVV10's energies, in HSE06's gap of 1.4 eV, has (0/−1) at 0.33 eV; (−1/−2) at 0.67 eV; (−2/−3) at 1.11 eV. That puts (0/−1) 1.06 eV, (−1/−2) 0.73 eV and (−2/−3) 0.29 eV below HSE06's conduction-band bottom.", "At a charge of −1, with two unpaired electrons and 70% of the atoms' spin on four Mo, it has 6 Se at 2.71 Å, where Mo had 6 Se at 2.51 Å. At a charge of 0, with three unpaired electrons and 85% of the atoms' spin on six Mo and one Er, it has 6 Se at 2.71 Å, where Mo had 6 Se at 2.51 Å. At a charge of −2, with one unpaired electron and 66% of the atoms' spin on three Mo, it has 6 Se at 2.70 Å, where Mo had 6 Se at 2.51 Å. At a charge of −3, it has 6 Se at 2.70 Å, where Mo had 6 Se at 2.51 Å.", "The defect's own relaxation in DD-RSH-CAM gained 0.05 eV at +1, 0.02 eV at 0, 0.02 eV at −1, 0.04 eV at −2 and 0.01 eV at −3.", "At a charge of 0 the defect can capture an electron from the conduction-band bottom, which frees 1.11 eV. The atoms then move, by 0.7 amu^½ Å in mass-weighted distance, and give 0.03 eV to phonons, so the emission peaks at 1.08 eV. They relax too little within the cell for the phonons' energy to be told from noise, but by a classical estimate the band is 0.09 eV wide at half its height at 300 K. As it came, that energy is 28 meV, for a Huang–Rhys factor of 1.0, which is only for information. The two states' parabolas cross 10.3 eV up, which is the classical barrier to capture without light. Any error in DD-RSH-CAM's gap passes into these energies. This isn't the light of a transition within Er's own d or f shells, which wasn't calculated. With so little relaxation the barrier can't be told from noise either. This hybrid's light, as it's calculated here, wasn't checked against measurement.", "Each layer's mean position in its plane was held, since in a supercell one defect can make whole layers slide, as it couldn't in a large crystal. The 4f electrons of Er are held in the core, so any band edge, level or trapping that they would bring is left out."]}, "run_times": ["HSE06 single point, with a search for lower states, in our DFT code, 2 runs (54 atoms): 1,082 to 1,540 s each on 8 vCPUs (Intel Xeon).", "HSE06 relaxation, with a search for lower states, in our DFT code, 9 runs (54 atoms): 516 to 6,378 s each on 8 vCPUs (AMD EPYC, Intel Xeon).", "HSE06 band edges of the host in our DFT code, 2 runs (6 atoms): 8 to 11 s each on 16 vCPUs (AMD EPYC, Intel Xeon).", "HSE06 relaxation of the host's own cell in our DFT code (6 atoms): 10 s on 8 vCPUs (AMD EPYC).", "DD-RSH-CAM single point, with a search for lower states, in our DFT code, 2 runs (54 atoms): 1,833 to 3,602 s each on 8 vCPUs (Intel Xeon).", "DD-RSH-CAM relaxation, with a search for lower states, in our DFT code, 9 runs (54 atoms): 497 to 5,190 s each on 8 vCPUs (AMD EPYC, Intel Xeon).", "DD-RSH-CAM band edges of the host in our DFT code, 2 runs (6 atoms): 8 to 22 s each on 16 vCPUs (AMD EPYC, Intel Xeon).", "DD-RSH-CAM relaxation of the host's own cell in our DFT code (6 atoms): 13 s on 8 vCPUs (AMD EPYC).", "HSE06 single point of a reference in our DFT code, 2 runs (1 to 2 atoms): 21 to 26 s each on 8 vCPUs (AMD EPYC).", "r²SCAN+rVV10 single point, with a search for lower states, in our DFT code, 5 runs (54 atoms): 141 to 813 s each on 8 vCPUs (AMD EPYC, Intel Xeon).", "r²SCAN+rVV10 single point of a reference in our DFT code, 2 runs (1 to 2 atoms): 5 to 8 s each on 8 vCPUs (AMD EPYC).", "G₀W₀ of the host in our DFT code (6 atoms): 8 s on 16 vCPUs (AMD EPYC).", "G₀W₀ of a doped supercell in our DFT code (54 atoms): 157 s on 16 vCPUs (Intel Xeon)."]}